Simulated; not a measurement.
{"formula": "Fe5Ge3O12", "space_group": "Fdd2", "property": "Bader charges", "method": {"name": "r²SCAN+U (U = 2.5 eV on Fe), with Bader's analysis of the density", "program": "our DFT code", "known_error": "In our tests on over 100 crystals, our DFT code's and VASP's mean charges of an element differed by 0.01 e in the median, and by about 0.3 e at most, in perchlorates, where our DFT code's match a calculation with all the electrons."}, "notes": ["Sites are numbered by element in the order of the structure's list, and are given only where an element's atoms differ by 0.05 e or more.", "A Bader charge is not an oxidation state: in a salt it's usually smaller, and in an alloy it also counts how the atoms share the space.", "Our own script averages the atoms' charges, and gives any maximum of the density on a bond between two like atoms of a non-metal or metalloid to those atoms.", "The remaining notes are on the crystal's structure and ground state.", "In our tests on oxides, the gap in r²SCAN with a U missed measured ones by 0.5 eV on average, and was about as often too wide as too narrow.", "r²SCAN+U can choose the wrong magnetic order, or give one to a crystal that really has none.", "With a U, an order of the d orbitals can distort a crystal far more than it really does."], "caution": "The crystal's structure or ground state is in some doubt; see the notes after the results.", "structure": {"cell": {"a": 9.724, "b": 9.753, "c": 18.87}, "sites": [["Fe", "8a", 0, 0, 0], ["Fe", "8a", 0, 0, 0.2665], ["Fe", "8a", 0, 0, 0.5437], ["Fe", "16b", 0.0051, 0.2554, 0.146], ["Ge", "8a", 0, 0, 0.7705], ["Ge", "16b", 0.0459, 0.2018, 0.3962], ["O", "16b", 0.0776, 0.3613, 0.2266], ["O", "16b", 0.1016, 0.3656, 0.4187], ["O", "16b", 0.1093, 0.3748, 0.5754], ["O", "16b", 0.1126, 0.326, 0.0664], ["O", "16b", 0.1222, 0.1038, 0.4666], ["O", "16b", 0.1216, 0.3456, 0.8768]], "relaxed_in": "r²SCAN+U (U = 2.5 eV on Fe)", "starting_structure": "a calculated one from the Materials Project"}, "values": {"mean_charges_e": {"Fe": 1.69, "Ge": 2.45, "O": -1.32}, "charges_of_unlike_sites_e": {"Fe1": 1.53, "Fe2": 1.48, "Fe3": 1.54, "Fe4": 1.97, "Ge1": 2.49, "Ge2": 2.44}, "mean_basin_volumes_Å3": {"Fe": 9.0, "Ge": 7.8, "O": 13.0}}, "ground_state": {"method": "r²SCAN+U", "program": "our DFT code", "energy_above_hull_meV_per_atom": 29, "magnetic_order": "antiferromagnetic", "kind_of_order_is_decided_in_this_method": false}, "notes_on_the_results": {"notes": ["The remaining notes are on the crystal's structure and ground state.", "The crystal's relaxation began in space group I-42d with 40 atoms in the primitive cell, and didn't keep that symmetry.", "The magnetic order is undecided, since the lowest states are too close to rank with confidence."]}, "run_times": {"this_property": ["Our DFT code, r²SCAN+U single point with Bader charges (40 atoms, 96 k-points, spin-polarised): 5.0 min on 16 vCPUs (Intel Xeon)."]}}